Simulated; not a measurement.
{"material": "amorphous Hf₀.₉B₀.₁O₁.₉₅ on monolayer MoS₂", "family": "amorphous insulators on monolayer channels", "design": {"channel": "MoS2", "host": "Hf", "guest": "B", "share": 0.1, "nitrogen": 0}, "what": "one periodic stack of amorphous Hf₀.₉B₀.₁O₁.₉₅ and monolayer MoS₂, with two interfaces", "formula": "Hf34Mo12B4H8O78S24", "method": "A stack is periodic, with one perfect trigonal prismatic sheet of 12 formula units between the two faces of a film of the insulator. The film was melted and quenched alone by the learned potential PET-MAD, with every mass set to 25 u, and four hydrogens on each face, which extra anions balance (two H₂O in an oxide). Restraints kept it within 21 Å, the anions apart, and each hydrogen on an anion near its face. That potential, with D3's dispersion, laid the sheet on the film and set the stack's height. Then r²SCAN+rVV10 relaxed its atoms for up to about eight steps at Γ, and r²SCAN at one other k-point lined up the sheet and the film's middle by the potentials at their atoms. The insulator's edges are medians over 6 cells of the glass alone, which PET-MAD quenched and r²SCAN relaxed. They are from PBE0 with 1/ε∞ of exact exchange, in one snapshot of PET-MAD's zero-point and 300 K vibrations. The sheet is cut from the 2H crystal, as r²SCAN+rVV10 relaxes that. Its edges are the free sheet's in HSE06, each moved as spin–orbit coupling moves r²SCAN's. The code is our DFT code, but for the crystal, the spin–orbit shifts and the glass's ε∞, which are VASP's.", "check_against_measurements": {"summary": "This method failed its check, against 20 barriers for holes by photoemission on MoS₂ and WS₂ of one or more layers. A change of insulator was 1.31 eV off (root mean square), where 0.5 was allowed and predicting no change gives 1.28. The values were 1.0 eV off, and the worst, one each of TiO₂ and ZnO, 2.5 eV. Three changes of channel on silica were 0.95 eV off, against 0.57. Six conduction edges by internal photoemission were from 0.4 eV too low to 1.4 eV too high. These figures are from before hydrogen was tethered to the anions in the melt. The channel's gap, which the barrier for electrons subtracts, is unchecked, as are the density, the permittivity and the bonds.", "properties": {}}, "caveats": ["The barriers rest on the dipoles of the film's faces, which the potential and the assumed amount of hydrogen set, and the standard errors leave that out. The potential feels no long-range field, and nothing keeps a film unpolarised. So a stack's barriers are for the film's middle, between faces whose own can differ by 2 eV. An insulator that is grown on a sheet may meet it quite differently, and its screening of the sheet's gap isn't included.", "A stack has a gap if r²SCAN gives it over 0.3 eV at its one k-point. The others are averaged in, and the mean is unsound if they are the majority.", "By our own rule, a cell is partly crystallised if its cations' strongest Bragg peak is over half a perfect crystal's. Glassy ones have 0.15 to 0.4 of it, and some lie between.", "The hybrid's gaps of these glasses can miss those of real films by about 2 eV either way. Silica's is 9.9 eV against a measured 8.9 (Afanas'ev and Stesmans, 2000).", "The quick quench leaves defects in some films, such as molecules of water, or silicon with under four anions."], "against_photoemission": "This very pair wasn't compared. In the check's HfO₂ on multilayer MoS₂, the barrier for holes is 0.19 eV above the median of 2 series of measurements (whose values span 0.2 eV). This design may miss by another amount.", "this_stack": {"electron_barrier_ev": 2.168, "hole_barrier_ev": 2.012, "r2scan_gap_at_one_k_point_ev": 2.135}, "mean_of_all_stacks": {"electron_barrier_ev": 2.226, "hole_barrier_ev": 1.955, "percent_with_a_gap": 100.0}, "partly_crystallised": false, "strongest_bragg_peak_of_the_cations": 0.208, "closest_pair_across_without_hydrogen": {"atoms": "S–O", "angstrom": 2.89}, "hydrogens_on_no_anion": 0, "oxygens_with_two_or_more_hydrogens": 0, "quench_ps": 13.8, "structure_from_learned_potential": {"lattice_angstrom": [[11.0, 0.0, 0.0], [-5.5, 9.526, 0.0], [0.0, 0.0, 26.093]], "sites_fractional": [["Mo", 0.1581, 0.6504, 0.0497], ["S", 0.8246, 0.317, 0.9902], ["S", 0.8238, 0.3164, 0.1093], ["Mo", 0.3254, 0.9834, 0.0493], ["S", 0.9903, 0.6499, 0.9904], ["S", 0.9909, 0.6493, 0.1095], ["Mo", 0.1581, 0.1507, 0.0497], ["S", 0.8212, 0.8125, 0.9924], ["S", 0.8242, 0.8165, 0.1105], ["Mo", 0.3252, 0.4834, 0.0498], ["S", 0.9907, 0.151, 0.9909], ["S", 0.9917, 0.151, 0.1095], ["Mo", 0.4908, 0.8162, 0.0499], ["S", 0.158, 0.4833, 0.9903], ["S", 0.1579, 0.4836, 0.109], ["Mo", 0.4915, 0.3163, 0.0497], ["S", 0.1566, 0.9825, 0.9902], ["S", 0.1587, 0.984, 0.1091], ["Mo", 0.6564, 0.648, 0.0512], ["S", 0.325, 0.3168, 0.9901], ["S", 0.3251, 0.3168, 0.1092], ["Mo", 0.8242, 0.9827, 0.0504], ["S", 0.4923, 0.65, 0.9907], ["S", 0.49, 0.6503, 0.11], ["Mo", 0.6579, 0.1504, 0.0495], ["S", 0.325, 0.8164, 0.99], ["S", 0.3248, 0.8175, 0.1092], ["Mo", 0.8238, 0.4824, 0.0499], ["S", 0.4916, 0.1505, 0.9897], ["S", 0.4913, 0.1499, 0.109], ["Mo", 0.9901, 0.8155, 0.0503], ["S", 0.6578, 0.4836, 0.9906], ["S", 0.6574, 0.4813, 0.11], ["Mo", 0.9904, 0.317, 0.05], ["S", 0.6585, 0.9831, 0.9906], ["S", 0.6572, 0.9839, 0.1093], ["Hf", 0.8039, 0.1919, 0.5674], ["O", 0.0027, 0.1815, 0.6757], ["O", 0.089, 0.0914, 0.5394], ["Hf", 0.9346, 0.9019, 0.517], ["Hf", 0.1628, 0.3436, 0.3908], ["O", 0.7495, 0.2065, 0.6439], ["B", 0.7271, 0.721, 0.4488], ["O", 0.7979, 0.3034, 0.3505], ["Hf", 0.8332, 0.1868, 0.7119], ["Hf", 0.5413, 0.0521, 0.8284], ["O", 0.5624, 0.6808, 0.6137], ["Hf", 0.5306, 0.9848, 0.6369], ["O", 0.3958, 0.4935, 0.3903], ["O", 0.9222, 0.429, 0.8153], ["O", 0.0554, 0.8075, 0.5141], ["O", 0.0619, 0.9933, 0.4488], ["Hf", 0.0583, 0.1192, 0.7422], ["O", 0.9589, 0.2025, 0.398], ["Hf", 0.7488, 0.8554, 0.6189], ["O", 0.2626, 0.902, 0.4177], ["O", 0.7558, 0.8565, 0.4461], ["O", 0.6915, 0.9661, 0.675], ["O", 0.2213, 0.1423, 0.8653], ["O", 0.22, 0.0963, 0.7665], ["Hf", 0.0977, 0.2006, 0.6075], ["O", 0.8752, 0.0693, 0.594], ["O", 0.8462, 0.5216, 0.6223], ["Hf", 0.5991, 0.7993, 0.7327], ["O", 0.7889, 0.1246, 0.494], ["Hf", 0.0901, 0.866, 0.6497], ["O", 0.6569, 0.4614, 0.3529], ["O", 0.3629, 0.9684, 0.8672], ["Hf", 0.1629, 0.5748, 0.2956], ["O", 0.085, 0.7032, 0.6002], ["O", 0.0351, 0.3172, 0.7536], ["O", 0.7384, 0.7579, 0.6919], ["Hf", 0.2796, 0.7179, 0.4212], ["O", 0.2027, 0.6003, 0.7428], ["O", 0.4968, 0.1454, 0.6566], ["O", 0.9314, 0.8534, 0.5976], ["O", 0.8237, 0.6931, 0.472], ["O", 0.4193, 0.881, 0.4873], ["O", 0.9926, 0.7043, 0.7017], ["O", 0.0057, 0.9432, 0.7003], ["O", 0.3532, 0.2995, 0.5452], ["Hf", 0.4454, 0.0725, 0.4375], ["Hf", 0.4771, 0.3427, 0.3888], ["Hf", 0.2377, 0.1823, 0.4808], ["O", 0.7158, 0.7849, 0.793], ["O", 0.6066, 0.2547, 0.8423], ["O", 0.6254, 0.2332, 0.5686], ["Hf", 0.0754, 0.8808, 0.3916], ["Hf", 0.8679, 0.766, 0.7479], ["O", 0.4981, 0.8679, 0.7834], ["O", 0.159, 0.5058, 0.4287], ["O", 0.233, 0.1102, 0.6337], ["O", 0.5228, 0.3774, 0.6214], ["Hf", 0.2164, 0.9779, 0.8252], ["Hf", 0.8541, 0.5199, 0.3623], ["O", 0.1454, 0.7742, 0.7912], ["O", 0.0226, 0.3185, 0.5631], ["Hf", 0.9517, 0.6075, 0.4806], ["O", 0.351, 0.9483, 0.5954], ["Hf", 0.3211, 0.8281, 0.7441], ["O", 0.8457, 0.0393, 0.758], ["O", 0.6148, 0.9739, 0.5697], ["O", 0.2625, 0.3603, 0.8214], ["O", 0.2659, 0.2917, 0.7156], ["O", 0.4673, 0.7179, 0.4332], ["O", 0.4573, 0.1591, 0.3703], ["O", 0.0319, 0.6733, 0.4087], ["O", 0.4714, 0.2678, 0.4581], ["O", 0.1552, 0.9812, 0.3291], ["O", 0.8811, 0.7349, 0.3592], ["Hf", 0.1578, 0.4666, 0.5124], ["O", 0.942, 0.5022, 0.5454], ["Hf", 0.2506, 0.8491, 0.5333], ["O", 0.6049, 0.6061, 0.4328], ["O", 0.6874, 0.1636, 0.7644], ["O", 0.8482, 0.3951, 0.7155], ["B", 0.4855, 0.6094, 0.4176], ["Hf", 0.2744, 0.4516, 0.7534], ["O", 0.7306, 0.8387, 0.5375], ["Hf", 0.7052, 0.357, 0.7814], ["Hf", 0.8069, 0.222, 0.4216], ["O", 0.4598, 0.6004, 0.7377], ["O", 0.2573, 0.2263, 0.3992], ["Hf", 0.8487, 0.9656, 0.8331], ["Hf", 0.3598, 0.1617, 0.7088], ["O", 0.4317, 0.8195, 0.6835], ["Hf", 0.4256, 0.4891, 0.5913], ["O", 0.699, 0.0181, 0.8639], ["O", 0.1667, 0.6599, 0.495], ["O", 0.9749, 0.5515, 0.3034], ["O", 0.6136, 0.0495, 0.4249], ["B", 0.1802, 0.2244, 0.8401], ["Hf", 0.4219, 0.1792, 0.5813], ["B", 0.9601, 0.5777, 0.5914], ["O", 0.2353, 0.6229, 0.2268], ["O", 0.9096, 0.9516, 0.9022], ["O", 0.2828, 0.7126, 0.3469], ["Hf", 0.0092, 0.5773, 0.7542], ["O", 0.1687, 0.3166, 0.4743], ["O", 0.8393, 0.4203, 0.4392], ["O", 0.347, 0.5593, 0.535], ["O", 0.2616, 0.9336, 0.6937], ["O", 0.9888, 0.9056, 0.8038], ["O", 0.3238, 0.0542, 0.5103], ["O", 0.1477, 0.4013, 0.3204], ["O", 0.2473, 0.3972, 0.6252], ["Hf", 0.6267, 0.9134, 0.4911], ["O", 0.8204, 0.5778, 0.7784], ["Hf", 0.6817, 0.355, 0.6529], ["O", 0.5673, 0.3307, 0.7244], ["O", 0.0381, 0.1606, 0.8251], ["O", 0.3977, 0.0377, 0.7725], ["H", 0.8369, 0.285, 0.3206], ["H", 0.2258, 0.5947, 0.1918], ["H", 0.821, 0.7508, 0.3369], ["H", 0.2548, 0.0472, 0.3274], ["H", 0.7033, 0.0212, 0.901], ["H", 0.9281, 0.4578, 0.8505], ["H", 0.008, 0.0023, 0.9107], ["H", 0.0098, 0.3174, 0.7894]]}, "structure_after_r2scan": {"lattice_angstrom": [[11.0, 0.0, 0.0], [-5.5, 9.526, 0.0], [0.0, 0.0, 26.093]], "sites_fractional": [["Mo", 0.0757, 0.6146, 0.0516], ["S", 0.7425, 0.2813, 0.9915], ["S", 0.7419, 0.2809, 0.1113], ["Mo", 0.2438, 0.9479, 0.0518], ["S", 0.9087, 0.6146, 0.9917], ["S", 0.9088, 0.614, 0.1115], ["Mo", 0.0757, 0.1149, 0.0517], ["S", 0.7402, 0.7788, 0.9924], ["S", 0.7422, 0.781, 0.1119], ["Mo", 0.2416, 0.4472, 0.0516], ["S", 0.9086, 0.1148, 0.9919], ["S", 0.9087, 0.1143, 0.1115], ["Mo", 0.4085, 0.7809, 0.0513], ["S", 0.0753, 0.4476, 0.9917], ["S", 0.0751, 0.4477, 0.1115], ["Mo", 0.4086, 0.2806, 0.0516], ["S", 0.0774, 0.9476, 0.993], ["S", 0.0761, 0.9479, 0.1114], ["Mo", 0.5752, 0.6137, 0.0523], ["S", 0.2421, 0.2811, 0.9916], ["S", 0.2421, 0.2809, 0.1115], ["Mo", 0.7422, 0.9472, 0.0517], ["S", 0.409, 0.6137, 0.9919], ["S", 0.4079, 0.6142, 0.1114], ["Mo", 0.5756, 0.1147, 0.0513], ["S", 0.2423, 0.781, 0.9915], ["S", 0.2425, 0.781, 0.1115], ["Mo", 0.7421, 0.4476, 0.0515], ["S", 0.4091, 0.1147, 0.9914], ["S", 0.4097, 0.1146, 0.1115], ["Mo", 0.9083, 0.7805, 0.0519], ["S", 0.5752, 0.4478, 0.9918], ["S", 0.5754, 0.4466, 0.1116], ["Mo", 0.9087, 0.2811, 0.0517], ["S", 0.5759, 0.9477, 0.9915], ["S", 0.5752, 0.9477, 0.1111], ["Hf", 0.8308, 0.2047, 0.5671], ["O", 0.0239, 0.1888, 0.6756], ["O", 0.1162, 0.1067, 0.5395], ["Hf", 0.9624, 0.9171, 0.5172], ["Hf", 0.1891, 0.359, 0.3905], ["O", 0.7718, 0.2143, 0.6431], ["B", 0.7523, 0.7358, 0.4485], ["O", 0.8184, 0.3154, 0.3504], ["Hf", 0.8545, 0.1936, 0.7117], ["Hf", 0.5616, 0.0582, 0.8276], ["O", 0.5858, 0.6945, 0.6123], ["Hf", 0.5551, 0.9966, 0.6355], ["O", 0.4214, 0.5072, 0.3904], ["O", 0.943, 0.4365, 0.8142], ["O", 0.081, 0.8212, 0.5144], ["O", 0.0887, 0.0076, 0.4489], ["Hf", 0.0795, 0.1262, 0.7427], ["O", 0.9853, 0.2179, 0.397], ["Hf", 0.7729, 0.8674, 0.6182], ["O", 0.287, 0.9154, 0.419], ["O", 0.7792, 0.8702, 0.4443], ["O", 0.7146, 0.9758, 0.6741], ["O", 0.2449, 0.1494, 0.864], ["O", 0.2421, 0.1041, 0.7656], ["Hf", 0.1232, 0.2124, 0.6085], ["O", 0.9005, 0.0805, 0.5928], ["O", 0.8711, 0.5274, 0.6209], ["Hf", 0.6201, 0.8065, 0.7312], ["O", 0.8154, 0.139, 0.4934], ["Hf", 0.1116, 0.8734, 0.6494], ["O", 0.6844, 0.476, 0.354], ["O", 0.3838, 0.9733, 0.8661], ["Hf", 0.1903, 0.5884, 0.2943], ["O", 0.1088, 0.7126, 0.5997], ["O", 0.057, 0.3246, 0.7537], ["O", 0.7618, 0.7675, 0.6907], ["Hf", 0.3049, 0.7313, 0.4202], ["O", 0.2247, 0.6086, 0.7411], ["O", 0.5206, 0.1564, 0.6556], ["O", 0.9563, 0.8661, 0.5972], ["O", 0.8516, 0.7099, 0.4708], ["O", 0.4471, 0.8972, 0.4867], ["O", 0.0143, 0.7117, 0.7003], ["O", 0.0289, 0.952, 0.6999], ["O", 0.3819, 0.3159, 0.5438], ["Hf", 0.4721, 0.0874, 0.4372], ["Hf", 0.5031, 0.3564, 0.3886], ["Hf", 0.2621, 0.198, 0.4807], ["O", 0.7375, 0.794, 0.7912], ["O", 0.6276, 0.2609, 0.8415], ["O", 0.6493, 0.2432, 0.5676], ["Hf", 0.1021, 0.8952, 0.3915], ["Hf", 0.8898, 0.7741, 0.7471], ["O", 0.5186, 0.8743, 0.782], ["O", 0.1839, 0.5201, 0.4281], ["O", 0.2584, 0.123, 0.6326], ["O", 0.5487, 0.3901, 0.6206], ["Hf", 0.2379, 0.9848, 0.8241], ["Hf", 0.8821, 0.5345, 0.3619], ["O", 0.1651, 0.7812, 0.7894], ["O", 0.0486, 0.331, 0.5643], ["Hf", 0.9779, 0.6229, 0.4802], ["O", 0.376, 0.9598, 0.5943], ["Hf", 0.3432, 0.836, 0.7423], ["O", 0.8672, 0.0475, 0.7577], ["O", 0.6403, 0.9851, 0.5688], ["O", 0.2809, 0.3652, 0.82], ["O", 0.2861, 0.2986, 0.7149], ["O", 0.4915, 0.7306, 0.4331], ["O", 0.4792, 0.1709, 0.3698], ["O", 0.0581, 0.6877, 0.4085], ["O", 0.5037, 0.2847, 0.4572], ["O", 0.1883, 0.9905, 0.3289], ["O", 0.9094, 0.7494, 0.3578], ["Hf", 0.178, 0.4795, 0.5123], ["O", 0.9705, 0.5127, 0.5439], ["Hf", 0.278, 0.8647, 0.5318], ["O", 0.629, 0.6186, 0.4346], ["O", 0.7065, 0.1702, 0.7631], ["O", 0.8687, 0.4021, 0.7146], ["B", 0.5104, 0.6221, 0.4183], ["Hf", 0.2957, 0.4589, 0.7525], ["O", 0.7572, 0.8524, 0.5363], ["Hf", 0.726, 0.3638, 0.7809], ["Hf", 0.8335, 0.2366, 0.4209], ["O", 0.4817, 0.6073, 0.7368], ["O", 0.2824, 0.2404, 0.3999], ["Hf", 0.8679, 0.9703, 0.8332], ["Hf", 0.3815, 0.1704, 0.708], ["O", 0.4555, 0.8305, 0.6821], ["Hf", 0.45, 0.501, 0.5909], ["O", 0.7206, 0.0273, 0.863], ["O", 0.1924, 0.6751, 0.494], ["O", 0.0018, 0.5634, 0.3031], ["O", 0.6398, 0.0645, 0.4237], ["B", 0.2003, 0.2298, 0.84], ["Hf", 0.4479, 0.1927, 0.5804], ["B", 0.986, 0.5866, 0.5904], ["O", 0.2637, 0.6354, 0.2257], ["O", 0.8984, 0.9264, 0.9026], ["O", 0.3069, 0.726, 0.3462], ["Hf", 0.0311, 0.5852, 0.7532], ["O", 0.1903, 0.3297, 0.4743], ["O", 0.8698, 0.4354, 0.4383], ["O", 0.3658, 0.5691, 0.5353], ["O", 0.2843, 0.9433, 0.6924], ["O", 0.0104, 0.9149, 0.8029], ["O", 0.349, 0.0697, 0.5095], ["O", 0.1795, 0.4186, 0.3199], ["O", 0.2738, 0.409, 0.6259], ["Hf", 0.6536, 0.9282, 0.49], ["O", 0.842, 0.5858, 0.7769], ["Hf", 0.7052, 0.3641, 0.6529], ["O", 0.5883, 0.3387, 0.7241], ["O", 0.0567, 0.1651, 0.8266], ["O", 0.4183, 0.0437, 0.7718], ["H", 0.8372, 0.2882, 0.3177], ["H", 0.3193, 0.6346, 0.1976], ["H", 0.8518, 0.7675, 0.335], ["H", 0.2877, 0.0589, 0.328], ["H", 0.7226, 0.0274, 0.9001], ["H", 0.9482, 0.4625, 0.8497], ["H", 0.9862, 0.9492, 0.9187], ["H", 0.0325, 0.3245, 0.7896]]}, "definitions": "The barrier for holes is the channel's valence edge less the insulator's, and that for electrons is the insulator's conduction edge less the channel's. By our own rule, the glass's valence edge passes over one filled level for every 20 anions, which in oxides usually puts it 0.2 to 0.7 eV under the highest, and with nitrogen can put it further. Its conduction edge passes over up to as many empty levels that are spread over fewer than ten atoms.", "run_times": ["r²SCAN and HSE06 on the channel in our DFT code, 2 runs (3 to 12 atoms): 8 to 30 s each on 16 vCPUs (AMD EPYC, Intel Xeon).", "melt, quench and vibrations of the glass with PET-MAD, 6 runs (103 atoms): 1,745 to 2,161 s each on 4 vCPUs (AMD EPYC).", "r²SCAN relaxation of the glass in our DFT code, 6 runs (103 atoms): 133 to 695 s each on 16 vCPUs (AMD EPYC, Intel Xeon).", "levels of the glass in our DFT code, once with HSE06 and twice with dielectric-dependent PBE0, 6 runs (103 atoms): 471 to 980 s each on 16 vCPUs (AMD EPYC).", "melt and quench of the film with PET-MAD, 16 runs (124 atoms): 748 to 2,413 s each on 4 vCPUs (AMD EPYC, Intel Xeon).", "relaxation of the sheet on the film with PET-MAD and D3, 16 runs (160 atoms): 231 to 644 s each on 4 vCPUs (AMD EPYC, Intel Xeon).", "r²SCAN+rVV10 relaxation of the stack in our DFT code, 15 runs (160 atoms): 90 to 228 s each on 16 vCPUs (AMD EPYC, Intel Xeon).", "r²SCAN+rVV10 relaxation of the stack in our DFT code, with no result as it stopped with an error, 2 runs: 203 s each on 16 vCPUs (Intel Xeon)."]}